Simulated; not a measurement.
{"formula": "Cs2PtNpO6", "space_group": "I4/mmm", "property": "magnetic ground state among collinear orders", "method": {"name": "r²SCAN", "program": "dft", "known_error": "On compounds of Ce, Yb and the actinides in our tests, it told rightly whether a magnet has a net moment or is an antiferromagnet in 29 of 41, and gave moments to 30 of 43 that have no magnetic order."}, "notes": ["The moments are spins alone, and a site's is that within a sphere whose radius is about 0.4 of its atom's shortest bond.", "A label such as O1 counts that element's sites, in the structure's order.", "The values with spin–orbit coupling rest on a further run, with no atom moved and the spins started along c. All the others leave it out. A small change in an actinide's spin doesn't show that the coupling matters little.", "A partly filled 5f shell has several states in r²SCAN, and a calculation can end in one that is up to 0.1 eV per atom above the lowest, with another gap and another ranking of the magnetic orders.", "The moments on neptunium are the spins alone, without the orbital moment, which opposes the spin and is usually as large or larger. The real moments on neptunium, and their order, may be quite different, or they may vanish.", "r²SCAN puts the filled 5f levels of neptunium too high and the empty ones too low, so the real gap may be much wider than r²SCAN's, as it was by 1.5 to 2 eV in our tests of three dioxides.", "The ground state's two gaps alone don't show whether spin–orbit coupling has inverted the bands.", "The magnetic orders were compared without spin–orbit coupling, which is strong on Pt, and can change which is lowest."], "caution": "Some of these results are doubtful; see the notes after them.", "structure": {"cell": {"a": 5.83, "c": 11.048}, "sites": [["Cs", "4d", 0, 0.5, 0.25], ["Pt", "2a", 0, 0, 0], ["Np", "2b", 0, 0, 0.5], ["O", "4e", 0, 0, 0.3329], ["O", "8h", 0.2323, 0.2323, 0]], "relaxed_in": "r²SCAN", "starting_structure": "a calculated one from the Alexandria database"}, "values": {"magnetic_order": "antiferromagnetic", "kind_of_order_is_decided_in_this_method": true, "net_moment_μB_per_formula_unit": 0.0, "site_moments_μB": {"Pt": [0.59, -0.59], "Np": [0.85, -0.85], "O1": [0.06, -0.06], "O2": [0.43, -0.43, 0.04, -0.04]}, "with_spin_orbit": {"sizes_of_spin_moments_μB": {"Pt": 0.5, "Np": 0.79, "O": {"from": 0.04, "to": 0.37}}}, "without_it_on_the_same_k_points": {"sizes_of_spin_moments_μB": {"Pt": 0.59, "Np": 0.85, "O": {"from": 0.04, "to": 0.42}}}, "list_of_orders": [{"order": "Np opposed to Pt (spins opposed in all of the Np–Pt pairs at 4.09 Å, all at 4.13 Å and all at 5.53 Å)", "energy_meV_per_magnetic_atom": -3.2}, {"order": "spins opposed in none of the Np–Pt pairs at 4.09 Å, none at 4.13 Å and all at 5.53 Å", "energy_meV_per_magnetic_atom": -0.5}, {"order": "parallel spins", "energy_meV_per_magnetic_atom": 0}, {"order": "the ground state's order (spins opposed in none of the Np–Pt pairs at 4.09 Å, all at 4.13 Å and none at 5.53 Å)", "energy_meV_per_magnetic_atom": 8.2}]}, "ground_state": {"method": "r²SCAN", "program": "dft", "energy_above_hull_meV_per_atom": 79}, "notes_on_the_results": {"notes": ["By their coarse meshes of k-points, the list's energies can be several meV off.", "Spins are opposed in half of the Np–Pt pairs at 4.12 Å and in none at 5.52 Å. The spins form alternating (110) layers, 4.1 Å apart. The pairs that O bridges at over 140° are Np–O–Pt at 4.12 Å (180°), half opposed.", "This is the lowest state found from 19 collinear starts. The list's distances and energies, per Pt or Np atom, are from rougher runs with fewer k-points, on one structure close to the final one. With the two compared states relaxed and with the full k-points, this state lies 35 meV per Pt or Np atom below the state that parallel spins led to. The order that is lowest in the list ends 35 meV per Pt or Np atom above this one. Some spins of a parallel start turned over by themselves, so there is no relaxed parallel state to compare with. The list leaves out further states, from +9.8 up.", "The state that parallel spins led to gains 10.6 meV per Pt or Np atom on leaving the crystal's symmetry, under which the electrons share a degenerate level's orbitals equally. That comes from filling some of those orbitals rather than others, together with the distortion, and mostly from the filling if the atoms hardly move. The comparison of the orders allows for it.", "A distortion to a lower symmetry strains the crystal by up to 1.1% and shifts atoms by up to 0.09 Å, which is averaged out in the structure that is given. Before that averaging, Np has 6 O (2 at 1.85, 2 at 2.09 and 2 at 2.32 Å); Pt has 4 O (2 at 1.85 and 2 at 1.98 Å)."]}}